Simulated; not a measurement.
{"material": "amorphous Si₆₀B₄₀ oxynitride with 48% N", "nominal_atomic_percent": {"B": 16.32, "N": 28.42, "O": 30.79, "Si": 24.47}, "how_its_cells_were_made": "The learned potential PET-MAD-S 1.6 cooled 6 melts of about 100 atoms (starting temperature 3800 to 4200 K) at 100 to 120 K/ps, with its pressure corrected to DFT's, to 45% of their starting temperature, and then to 300 K in a few ps. VASP, in r²SCAN+rVV10 without spin, then relaxed each glass's atoms and volume at 0 K. Springs kept the hot anions from pairing. So fast a quench leaves more disorder than a real glass has, and the composition may really crystallise or unmix.", "caution": "Some of these results are doubtful; see the notes after them.", "cell": "Number 1 of 6. One cell's values scatter about the glass's.", "atoms_in_the_cell": {"B": 16, "N": 28, "O": 30, "Si": 24}, "structure": {"method": "A learned potential's quench, last relaxed in r²SCAN+rVV10 by our DFT code.", "cubic_cell_side_angstrom": 10.637, "positions_angstrom": {"B": [[6.3, 3.95, 4.33], [7.65, 6.34, 6.31], [5.79, 1.86, 7.87], [6.61, 0.33, 5.44], [1.33, 9.95, 8.78], [10.4, 1.04, 8.19], [5.61, 1.74, 3.41], [8.78, 0.05, 6.61], [5.89, 9.84, 7.72], [8.14, 6.53, 1.32], [8.72, 1.47, 0.34], [0.64, 0.76, 0.04], [0.53, 4.75, 2.82], [10.36, 3.71, 9.11], [6.88, 3.89, 6.74], [2.82, 10.39, 0.01]], "N": [[2.85, 7.03, 8.24], [4.63, 7.62, 4.76], [7.43, 5.13, 7.09], [6.07, 9.86, 6.21], [7.33, 8.68, 4.2], [9.4, 7.01, 0.78], [0.65, 9.03, 1.66], [3.07, 5.25, 4.39], [7.9, 0.86, 5.76], [6.0, 3.19, 7.8], [7.11, 3.38, 5.37], [5.54, 5.78, 9.05], [5.65, 3.47, 0.3], [0.53, 0.35, 9.26], [9.05, 0.4, 7.96], [10.2, 7.86, 4.01], [4.75, 1.42, 2.28], [1.45, 9.09, 7.39], [10.25, 4.8, 9.8], [10.14, 1.31, 0.78], [0.32, 5.09, 4.24], [9.51, 9.59, 5.99], [8.25, 2.63, 1.06], [0.6, 0.96, 6.75], [5.95, 3.14, 3.21], [2.47, 9.57, 9.53], [10.52, 2.64, 8.31], [8.82, 6.78, 5.68]], "O": [[4.25, 5.49, 6.64], [4.75, 8.97, 7.99], [1.5, 5.43, 2.14], [5.85, 0.85, 4.4], [3.88, 9.5, 2.9], [1.06, 10.0, 4.48], [1.57, 3.69, 6.27], [5.8, 5.22, 4.48], [9.72, 3.01, 5.76], [3.87, 6.75, 2.31], [8.31, 6.73, 9.06], [6.19, 9.79, 1.9], [5.43, 0.68, 8.08], [3.64, 4.07, 1.96], [7.77, 5.19, 1.34], [0.15, 7.18, 8.82], [7.53, 4.28, 9.56], [1.94, 0.65, 0.56], [3.67, 4.28, 8.93], [6.59, 7.22, 6.39], [9.27, 9.24, 10.13], [7.19, 7.34, 1.88], [0.98, 6.39, 6.24], [2.1, 7.85, 3.77], [8.72, 9.43, 2.04], [10.58, 3.7, 2.23], [7.86, 0.75, 10.24], [4.11, 10.27, 0.4], [8.99, 2.02, 3.52], [6.98, 9.5, 8.58]], "Si": [[3.65, 7.99, 3.39], [10.28, 6.46, 4.92], [3.03, 5.4, 2.63], [5.27, 4.06, 9.36], [4.5, 5.92, 5.11], [7.2, 5.65, 8.7], [4.72, 10.43, 1.87], [7.32, 8.83, 2.49], [8.3, 10.18, 9.21], [1.24, 7.32, 7.68], [4.02, 5.76, 8.22], [6.06, 8.4, 5.36], [0.56, 10.08, 6.02], [9.8, 8.73, 1.0], [9.74, 6.38, 9.83], [4.91, 3.08, 1.8], [8.44, 2.32, 5.04], [3.25, 8.7, 8.33], [0.36, 2.63, 6.67], [7.35, 3.89, 0.49], [9.61, 2.44, 2.06], [8.87, 8.42, 4.93], [0.84, 8.8, 3.28], [1.67, 4.97, 5.29]]}}, "density": {"method": "The volume that VASP's r²SCAN+rVV10 gave after the learned potential's quench.", "known_error": "It was 4% from the measured density (root mean square) in 45 oxide glasses and dense films.", "g_per_cm3": 2.37}, "thermal_conductivity": {"method": "Calculated by the harmonic theory of Allen and Feldman, in r²SCAN+rVV10 without spin, by our plane-wave PAW DFT code. That relaxed the cell's atoms again at its volume, to 0.003 eV/Å, and found its force constants by perturbation theory, at 500 eV and Γ. They were interpolated to 4×4×4 wavevectors, with the long-ranged forces of the Born charges. A mode's diffusivity sums its couplings to the others by the heat flux, and we gave that sum's delta function a Gaussian's standard deviation of 1.9 meV, which is four spacings of the lower half of the modes. The modes have Bose–Einstein statistics, and the structure is frozen at every temperature. Anharmonicity, the long free paths of sound waves, any electrons' heat and a film's interfaces are left out.", "known_error": "It usually reads low, and it failed its check on films. For about 55 bulk oxide glasses at room temperature, it gave a median 0.8 of the measured value, and 0.65 to 1.1 for eight in ten. About a quarter of those were measured as diffusivities, which we multiplied by our own heat capacities. For 19 oxide and nitride films the median was 0.8 too, but that range was 0.5 to 1.6, and it predicted the changes between one laboratory's films no better than assuming none. In–Zn and In–Ga–Zn oxides read 0.45 to 0.75, and no oxide of Hf or Zr could be checked. Other temperatures are nearly unchecked, and the cold values can be much lower still, as Si₃N₄'s was at 100 K.", "at_300_k_w_per_m_k": 0.993, "along_x_y_and_z_at_300_k_w_per_m_k": [0.94, 1.06, 0.976], "by_temperature_w_per_m_k": {"100 K": 0.406, "150 K": 0.618, "200 K": 0.778, "250 K": 0.9, "300 K": 0.993, "400 K": 1.12, "500 K": 1.21, "600 K": 1.26}}, "dielectric_response": {"method": "Perturbation theory in r²SCAN+rVV10 by our DFT code, on a shifted 2×2×2 mesh, with the ions' part from the harmonic modes at Γ. One soft mode can dominate that part in a cell.", "known_error": "These weren't themselves checked against measurements. In 356 oxide cells both constants were a median 2% above those of a method in VASP, whose static constant erred by about 25% against measured oxides. That one was 1.6 to 1.8 times too high for five of nine films with much La or Zr, and only 0.4 to 0.6 of the four highest measured constants, those of Nb₂O₅, SrTa₂O₆, LaLuO₃ and a bismuth borate.", "electronic_dielectric_constant": 2.88, "static_dielectric_constant": 5.32, "mean_born_charges_e": {"B": 2.12, "N": -2.06, "O": -1.79, "Si": 3.23}}, "notes_on_the_results": {"caution": ["In this cell, as last relaxed in r²SCAN+rVV10 by our DFT code, boron has only two neighbours within 2 Å at 2 of 16 sites. The learned potential's fast quench often leaves such atoms, which a real glass needn't have. In r²SCAN+rVV10, cells with them typically have a harmonic mode at 1,800 to 2,100 cm⁻¹, which cells without them lack."]}, "run_times": ["r²SCAN+rVV10 relaxation, perturbation theory with a field and Allen–Feldman sums in our DFT code (98 atoms): 377 s on 16 vCPUs (AMD EPYC)."]}